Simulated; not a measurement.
{"formula": "Sr2Co(SeO3)3", "space_group": "P-1", "property": "phonon spectrum", "method": {"name": "harmonic phonons by finite displacements in r²SCAN+U", "program": "The DFT code for the forces and phonopy 4.13 for the interpolation, with our own scripts for the force constants and sums", "known_error": "In our tests of r²SCAN on magnetic insulators, mostly with a U, the highest optical frequency at Γ, without any longitudinal shift, was typically 1% from the measured one and at worst 35% (17 crystals), and the entropy, which lacks the spins' part, up to 22% too low (4)."}, "notes": ["The force constants are from frozen waves at 8 distinct wavevectors, on a superlattice that is at least 14 Å across.", "The LO–TO splitting is from Born charges and ε∞ found by perturbation theory with PBEsol+U, on the crystal as relaxed in PBEsol+U, with a U of 3.32 eV on Co, so the longitudinal modes and the highest frequency are less sure than the rest.", "The optical frequencies at Γ are without the shift of the longitudinal modes.", "The sums over the modes are given whether or not the crystal survives to each temperature, and leave out anharmonicity, thermal expansion and the spins' part.", "An instability between the calculated wavevectors could be missed, as could a weak one to a uniform strain.", "The Debye temperature is that of a Debye spectrum with the same mean frequency, and can lie far from the usual one, which rests on the sound waves.", "The dispersion's lines are in the reciprocal axes of the conventional cell, and run from Γ up to the wave that doubles the primitive cell. A point with * is interpolated, which is least sure for the lowest branches, and can make a real mode imaginary. At ζ = 0 the longitudinal modes have their shift for that direction.", "Wavevectors q are in the reciprocal axes of the conventional cell.", "The remaining notes are on the crystal's structure and ground state.", "In our tests on oxides, the gap in r²SCAN with a U missed measured ones by 0.5 eV on average, and was about as often too wide as too narrow.", "r²SCAN+U can choose the wrong magnetic order, or give one to a crystal that really has none."], "structure": {"cell": {"a": 7.343, "b": 7.659, "c": 8.749, "alpha": 103.37, "beta": 105.59, "gamma": 95.42}, "sites": [["Sr", "2i", 0.1262, 0.4845, 0.3053], ["Sr", "2i", 0.2539, 0.9106, 0.1102], ["Co", "2i", 0.4037, 0.6637, 0.745], ["Se", "2i", 0.134, 0.9162, 0.7048], ["Se", "2i", 0.2652, 0.3642, 0.9135], ["Se", "2i", 0.4027, 0.2102, 0.5427], ["O", "2i", 0.013, 0.1258, 0.1825], ["O", "2i", 0.0254, 0.2965, 0.8551], ["O", "2i", 0.1318, 0.6989, 0.5954], ["O", "2i", 0.2693, 0.5896, 0.9106], ["O", "2i", 0.3272, 0.3676, 0.116], ["O", "2i", 0.3356, 0.4204, 0.568], ["O", "2i", 0.3517, 0.9456, 0.8504], ["O", "2i", 0.3736, 0.7506, 0.3279], ["O", "2i", 0.4393, 0.1799, 0.3556]], "relaxed_in": "r²SCAN+U (U = 2.3 eV on Co)", "starting_structure": "a calculated one from the Materials Project"}, "values": {"has_imaginary_modes": false, "highest_frequency_cm-1": 849, "optical_frequencies_at_gamma_cm-1": [59, 66, 76, 80, 83, 89, 91, 95, 99, 102, 102, 103, 108, 114, 114, 116, 119, 121, 125, 126, 134, 136, 144, 146, 152, 152, 160, 162, 165, 170, 174, 176, 179, 189, 190, 198, 205, 209, 215, 218, 223, 227, 232, 245, 246, 251, 252, 264, 276, 293, 300, 336, 340, 345, 354, 391, 394, 409, 410, 420, 426, 430, 437, 453, 453, 460, 465, 472, 492, 679, 688, 700, 701, 712, 733, 733, 739, 757, 758, 782, 791, 799, 805, 812, 814, 840, 840], "highest_longitudinal_frequency_at_gamma_cm-1": 846, "frequencies_at_zone_boundary_cm-1": {"q = (0, 0, 1/2)": [38, 51, 54, 57, 62, 63, 77, 80, 86, 87, 93, 96, 99, 103, 105, 108, 108, 114, 121, 121, 123, 126, 129, 133, 136, 139, 144, 149, 156, 160, 162, 169, 171, 173, 180, 184, 190, 199, 202, 206, 208, 213, 220, 224, 226, 231, 236, 242, 259, 259, 275, 280, 290, 307, 333, 345, 350, 350, 392, 395, 409, 416, 419, 421, 436, 444, 453, 453, 460, 469, 475, 490, 680, 691, 702, 711, 716, 729, 736, 748, 768, 771, 789, 793, 799, 812, 817, 824, 839, 841], "q = (0, 1/2, 0)": [38, 44, 53, 70, 70, 73, 78, 82, 85, 87, 91, 95, 99, 100, 104, 111, 111, 116, 116, 118, 122, 128, 133, 134, 139, 143, 144, 149, 151, 154, 162, 162, 163, 171, 176, 177, 194, 200, 203, 205, 212, 224, 225, 226, 226, 230, 242, 243, 250, 252, 261, 276, 292, 311, 341, 342, 347, 355, 396, 399, 408, 410, 418, 426, 429, 440, 456, 459, 465, 474, 476, 493, 676, 688, 694, 713, 721, 734, 738, 748, 753, 781, 789, 796, 798, 803, 813, 815, 839, 840], "q = (0, 1/2, 1/2)": [44, 49, 60, 64, 64, 73, 74, 87, 87, 89, 92, 92, 99, 103, 107, 108, 111, 112, 113, 118, 125, 125, 128, 133, 137, 143, 147, 147, 152, 152, 156, 163, 169, 177, 179, 182, 188, 197, 202, 209, 211, 215, 222, 225, 228, 230, 230, 241, 250, 255, 274, 284, 287, 313, 339, 341, 351, 354, 392, 398, 408, 410, 417, 422, 432, 448, 454, 458, 462, 471, 486, 490, 680, 690, 692, 713, 715, 733, 737, 744, 770, 773, 784, 793, 799, 802, 815, 826, 839, 839], "q = (1/2, 0, 0)": [47, 53, 56, 60, 73, 73, 81, 85, 86, 88, 91, 91, 97, 100, 103, 104, 107, 110, 118, 120, 124, 126, 131, 133, 138, 145, 151, 153, 156, 160, 162, 166, 172, 179, 183, 186, 190, 194, 196, 205, 213, 215, 219, 220, 225, 230, 231, 247, 255, 258, 261, 281, 299, 304, 335, 340, 351, 354, 394, 395, 414, 414, 418, 425, 431, 441, 449, 455, 460, 472, 484, 488, 686, 689, 700, 701, 713, 725, 737, 747, 765, 777, 786, 788, 792, 798, 827, 828, 838, 849], "q = (1/2, 0, 1/2)": [49, 52, 52, 56, 61, 66, 71, 82, 86, 87, 87, 91, 99, 101, 105, 107, 111, 113, 120, 123, 125, 129, 131, 134, 138, 147, 148, 154, 157, 162, 165, 167, 170, 172, 182, 186, 190, 199, 202, 210, 210, 213, 216, 221, 224, 227, 232, 243, 251, 252, 264, 284, 297, 304, 333, 343, 350, 350, 389, 395, 411, 420, 421, 423, 435, 442, 452, 453, 461, 469, 482, 491, 685, 687, 696, 706, 724, 731, 734, 739, 751, 771, 790, 792, 798, 805, 820, 834, 838, 844], "q = (1/2, 1/2, 1/2)": [51, 57, 62, 63, 71, 71, 75, 75, 80, 82, 84, 85, 91, 96, 105, 112, 113, 119, 119, 123, 124, 129, 133, 136, 138, 141, 146, 148, 156, 158, 163, 165, 168, 184, 185, 187, 194, 197, 197, 209, 210, 215, 216, 219, 225, 227, 233, 237, 247, 251, 262, 282, 286, 315, 338, 341, 350, 353, 394, 396, 411, 412, 424, 425, 433, 442, 452, 456, 463, 472, 482, 491, 690, 690, 699, 705, 717, 729, 735, 740, 741, 782, 791, 796, 797, 809, 819, 823, 836, 842], "q = (1/2, 1/2, 0)": [54, 56, 61, 68, 69, 71, 78, 82, 86, 87, 90, 91, 98, 100, 103, 108, 111, 112, 117, 117, 121, 128, 131, 136, 142, 146, 147, 147, 153, 156, 159, 169, 170, 175, 178, 184, 187, 195, 202, 212, 212, 213, 220, 223, 226, 228, 229, 237, 249, 258, 260, 284, 287, 315, 340, 342, 352, 356, 392, 398, 408, 411, 425, 426, 433, 439, 456, 457, 462, 471, 486, 489, 681, 688, 692, 712, 726, 731, 732, 739, 755, 774, 789, 794, 796, 807, 819, 825, 838, 843]}, "dispersion_cm-1": {"(ζ, 0, 0)": {"ζ = 0": [0, 0, 0, 63, 66, 76, 80, 83, 89, 91, 95, 99, 102, 102, 105, 108, 114, 114, 119, 120, 121, 126, 134, 136, 137, 144, 146, 152, 155, 160, 162, 168, 170, 174, 178, 187, 190, 191, 198, 205, 210, 215, 220, 223, 232, 236, 246, 248, 252, 255, 264, 276, 293, 301, 336, 340, 351, 354, 394, 398, 410, 411, 420, 426, 430, 438, 453, 454, 460, 472, 476, 492, 679, 690, 701, 706, 713, 733, 739, 751, 757, 775, 782, 793, 799, 808, 814, 825, 840, 846], "ζ = 1/4*": [26, 31, 45, 64, 70, 74, 77, 83, 88, 92, 93, 96, 99, 100, 102, 106, 112, 112, 115, 121, 126, 130, 132, 135, 136, 144, 146, 152, 157, 160, 165, 168, 168, 178, 182, 183, 189, 192, 199, 206, 210, 214, 220, 222, 227, 231, 242, 248, 251, 257, 262, 279, 296, 303, 335, 340, 351, 354, 393, 397, 412, 413, 419, 423, 433, 439, 450, 457, 458, 472, 479, 491, 682, 690, 701, 704, 712, 730, 738, 745, 766, 776, 782, 792, 796, 799, 822, 827, 839, 848], "ζ = 1/2": [47, 53, 56, 60, 73, 73, 81, 85, 86, 88, 91, 91, 97, 100, 103, 104, 107, 110, 118, 120, 124, 126, 131, 133, 138, 145, 151, 153, 156, 160, 162, 166, 172, 179, 183, 186, 190, 194, 196, 205, 213, 215, 219, 220, 225, 230, 231, 247, 255, 258, 261, 281, 299, 304, 335, 340, 351, 354, 394, 395, 414, 414, 418, 425, 431, 441, 449, 455, 460, 472, 484, 488, 686, 689, 700, 701, 713, 725, 737, 747, 765, 777, 786, 788, 792, 798, 827, 828, 838, 849]}, "(0, ζ, 0)": {"ζ = 0": [0, 0, 0, 59, 66, 76, 80, 83, 89, 91, 95, 99, 102, 102, 103, 108, 114, 116, 119, 121, 123, 125, 131, 134, 136, 144, 147, 152, 153, 161, 162, 166, 170, 174, 176, 182, 189, 190, 203, 205, 210, 215, 222, 223, 232, 236, 245, 246, 252, 254, 264, 278, 293, 305, 336, 340, 348, 354, 394, 394, 410, 411, 420, 426, 431, 438, 453, 459, 465, 472, 478, 492, 679, 692, 701, 703, 732, 733, 738, 739, 757, 779, 782, 795, 799, 805, 814, 816, 840, 840], "ζ = 1/4*": [23, 27, 45, 57, 72, 76, 81, 82, 86, 87, 93, 95, 101, 102, 104, 109, 115, 115, 118, 118, 121, 127, 130, 137, 139, 143, 145, 152, 155, 158, 158, 161, 167, 173, 177, 179, 191, 196, 201, 207, 211, 219, 222, 225, 229, 236, 243, 244, 251, 253, 262, 277, 293, 308, 338, 341, 347, 355, 394, 397, 409, 411, 419, 426, 430, 439, 455, 459, 465, 472, 477, 492, 678, 691, 695, 709, 726, 734, 737, 744, 756, 780, 785, 796, 799, 803, 813, 815, 840, 840], "ζ = 1/2": [38, 44, 53, 70, 70, 73, 78, 82, 85, 87, 91, 95, 99, 100, 104, 111, 111, 116, 116, 118, 122, 128, 133, 134, 139, 143, 144, 149, 151, 154, 162, 162, 163, 171, 176, 177, 194, 200, 203, 205, 212, 224, 225, 226, 226, 230, 242, 243, 250, 252, 261, 276, 292, 311, 341, 342, 347, 355, 396, 399, 408, 410, 418, 426, 429, 440, 456, 459, 465, 474, 476, 493, 676, 688, 694, 713, 721, 734, 738, 748, 753, 781, 789, 796, 798, 803, 813, 815, 839, 840]}, "(0, 0, ζ)": {"ζ = 0": [0, 0, 0, 60, 66, 76, 80, 83, 89, 91, 96, 99, 102, 102, 106, 108, 114, 116, 119, 119, 121, 126, 127, 134, 136, 144, 147, 152, 153, 161, 162, 165, 170, 174, 177, 188, 190, 194, 199, 205, 209, 215, 218, 223, 228, 232, 245, 246, 252, 260, 264, 282, 293, 305, 337, 340, 347, 354, 393, 394, 410, 414, 420, 426, 433, 437, 453, 454, 463, 470, 472, 492, 679, 694, 701, 701, 720, 733, 739, 752, 757, 782, 783, 795, 799, 812, 814, 820, 840, 842], "ζ = 1/4*": [23, 28, 41, 58, 65, 71, 78, 80, 89, 91, 94, 97, 100, 102, 104, 108, 111, 113, 120, 121, 123, 127, 130, 135, 138, 140, 142, 152, 155, 160, 162, 164, 171, 174, 181, 185, 192, 192, 202, 206, 208, 215, 218, 224, 227, 230, 239, 244, 256, 261, 269, 281, 292, 305, 335, 343, 346, 353, 393, 395, 409, 416, 419, 423, 435, 441, 453, 453, 461, 469, 474, 491, 680, 692, 701, 705, 718, 733, 735, 752, 759, 778, 786, 794, 799, 812, 815, 822, 840, 841], "ζ = 1/2": [38, 51, 54, 57, 62, 63, 77, 80, 86, 87, 93, 96, 99, 103, 105, 108, 108, 114, 121, 121, 123, 126, 129, 133, 136, 139, 144, 149, 156, 160, 162, 169, 171, 173, 180, 184, 190, 199, 202, 206, 208, 213, 220, 224, 226, 231, 236, 242, 259, 259, 275, 280, 290, 307, 333, 345, 350, 350, 392, 395, 409, 416, 419, 421, 436, 444, 453, 453, 460, 469, 475, 490, 680, 691, 702, 711, 716, 729, 736, 748, 768, 771, 789, 793, 799, 812, 817, 824, 839, 841]}}, "density_of_states": {"bin_width_cm-1": 50, "percent_of_modes": [2, 13, 16, 12, 12, 5, 4, 4, 7, 7, 0, 0, 0, 3, 6, 5, 6]}, "mean_frequency_cm-1": 330, "mean_frequency_by_element_cm-1": {"Sr": 126, "Co": 194, "Se": 257, "O": 415}, "debye_temperature_of_the_mean_frequency_K": 633, "widest_gap_cm-1": 183, "branch_groups": [{"branches": 54, "range_cm-1": [0, 315], "kinetic_energy_percent": {"O": 43, "Se": 25, "Sr": 22, "Co": 11}}, {"branches": 4, "range_cm-1": [333, 357], "kinetic_energy_percent": {"O": 87, "Se": 10}}, {"branches": 2, "range_cm-1": [389, 400], "kinetic_energy_percent": {"O": 93}}, {"branches": 12, "range_cm-1": [407, 493], "kinetic_energy_percent": {"O": 87, "Se": 11}}, {"branches": 18, "range_cm-1": [676, 849], "kinetic_energy_percent": {"O": 85, "Se": 15}}], "zero_point_energy_meV_per_atom": 61.4, "vibrational_free_energy_meV_per_atom": {"50 K": 61, "100 K": 58, "200 K": 45, "298 K": 24, "600 K": -77, "1000 K": -267}, "vibrational_entropy_J_per_K_mol_atoms": {"50 K": 2.4, "100 K": 7.7, "200 K": 17.0, "298 K": 24.2, "600 K": 39.3, "1000 K": 51.4}, "isochoric_heat_capacity_J_per_K_mol_atoms": {"50 K": 4.8, "100 K": 10.4, "200 K": 16.4, "298 K": 19.6, "600 K": 23.1, "1000 K": 24.2}, "isochoric_specific_heat_at_298_K_J_per_g_K": 0.477, "mean_on_site_force_constant_N_per_m": {"Sr": 99, "Co": 156, "Se": 568, "O": 220}, "rms_displacement_along_one_axis_at_298_K_Å": {"Sr": 0.102, "Co": 0.095, "Se": 0.094, "O": 0.121}, "rms_displacement_along_one_axis_at_0_K_Å": {"Sr": 0.043, "Co": 0.044, "Se": 0.04, "O": 0.065}, "rms_displacement_by_axis_at_298_K_Å": {"Sr": {"a": 0.109, "b": 0.103, "c": 0.095}, "Co": {"a": 0.094, "b": 0.096, "c": 0.094}, "Se": {"a": 0.098, "b": 0.09, "c": 0.093}, "O": {"a": 0.122, "b": 0.123, "c": 0.121}}}, "ground_state": {"method": "r²SCAN+U", "program": "dft", "energy_above_hull_meV_per_atom": 0, "magnetic_order": "antiferromagnetic"}, "notes_on_the_results": {"notes": ["The zone's boundary is listed only where a wave doubles the cell. The softest mode there has 35% of its kinetic energy on Se, 34% on Sr and 22% on O.", "The forces are those of its calculated antiferromagnetic order at 0 K."]}, "run_times": {"this_property": ["r²SCAN+U single point, 415 runs (spin-polarised): from 1.9 min (60 atoms, 32 k-points) to 15 min (120 atoms, 16 k-points) on 16 vCPUs (AMD EPYC), summing to 43 h.", "PBEsol+U single point, 3 runs (60 atoms, spin-polarised): from 19 s (12 k-points) to 80 s (60 k-points) on 16 vCPUs (AMD EPYC), summing to 2.2 min.", "PBEsol+U search for the lowest filling of the orbitals (60 atoms, 4 k-points, spin-polarised, light settings): 70 s on 16 vCPUs (AMD EPYC).", "PBEsol+U relaxation (60 atoms, 12 k-points, spin-polarised, 7 steps): 51 s on 16 vCPUs (AMD EPYC).", "PBEsol+U single point with band energies, 2 runs (60 atoms, 60 k-points, spin-polarised): 82 s (bands at 15 k-points) and 2.5 min (bands at 69 k-points) on 16 vCPUs (AMD EPYC).", "PBEsol+U DFPT permittivity and Born charges with their ground state (60 atoms, 24 k-points, 64-point k-mesh for the field's response in a reduced basis, spin-polarised): 33 min on 32 vCPUs (Intel Xeon).", "phonopy, phonon spectrum and thermal properties from given force constants (30 atoms): 15 s on 4 vCPUs (AMD EPYC).", "phonopy, phonon density of states from given force constants (30 atoms): 6 s on 4 vCPUs (AMD EPYC).", "phonopy, phonon dispersion from given force constants (30 atoms): 2 s on 4 vCPUs (AMD EPYC).", "Together these used 716 vCPU-hours."]}}